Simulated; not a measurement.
{"formula": "BaSr2IrO6", "space_group": "P2_1/c", "property": "band gap", "method": {"name": "HSE06, without phonons or spin–orbit coupling", "program": "dft", "known_error": "In our one test on a magnet of a 4d or 5d metal HSE06's gap was about 2 eV wider than the measured one, and in 44 magnetic insulators of 3d metals it missed by 0.7 eV on average."}, "notes": ["Whether the gap is direct is judged in the zone of the magnetic cell, which is twice as large as the crystal's primitive cell and folds its bands.", "Spin–orbit coupling, which is left out, may change this gap.", "The remaining notes are on the crystal's structure and ground state.", "The magnetic orders were compared without spin–orbit coupling, which is strong on Ir, and can change which is lowest.", "r²SCAN can choose the wrong magnetic order, or give one to a crystal that really has none."], "caution": "The crystal's structure or ground state is in some doubt; see the notes after the results.", "values": {"band_gap_eV": 2.23, "gap_type": "direct", "least_direct_gap_eV": 2.23, "band_gap_with_spin_orbit_eV": null}, "structure": {"cell": {"a": 5.839, "b": 6.31, "c": 10.243, "beta": 123.99}, "sites": [["Ba", "2a", 0, 0, 0], ["Sr", "4e", 0.2205, 0.0475, 0.7345], ["Ir", "2d", 0.5, 0, 0.5], ["O", "4e", 0.1901, 0.1605, 0.4661], ["O", "4e", 0.2609, 0.7487, 0.9114], ["O", "4e", 0.4075, 0.0814, 0.2931]], "relaxed_in": "r²SCAN", "starting_structure": "a calculated one from the Alexandria database"}, "ground_state": {"method": "r²SCAN", "program": "dft", "energy_above_hull_meV_per_atom": 89, "band_gap_eV": 1.04, "band_gap_with_spin_orbit_eV": 0.85, "magnetic_order": "antiferromagnetic"}, "notes_on_the_results": {"notes": ["HSE06 with spin–orbit coupling isn't set up here for magnets. The change that the coupling makes in r²SCAN would leave a gap of 2.04 eV, but what it does to this partly filled shell there needn't hold in HSE06.", "The remaining notes are on the crystal's structure and ground state.", "The ground state's band edges weren't searched for again with spin–orbit coupling, so its gap with that may be too wide."]}, "run_times": {"this_property": ["HSE06 single point with band energies (40 atoms, 12 k-points, bands at 4 k-points, spin-polarised): 71 s on 32 vCPUs (AMD EPYC)."]}}